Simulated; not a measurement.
{"formula": "Y5O4(TeO3)2Br3", "space_group": "C2/m", "property": "relaxed structure and formation energy", "method": {"name": "r²SCAN", "program": "dft", "known_error": "On oxides and halides in our tests, it missed measured formation enthalpies by 0.07 eV per atom and volumes by 1% on average. Its competing phases and elements may have used any of our builds. Put on one zero, their energies agreed within 0.13 meV per atom in nine of ten, but about one magnetic run in fifty ended in another state."}, "notes": ["A learned potential took the relaxation's first steps, and DFT finished it. No distortion of lower symmetry was looked for, except any that an order of spins or orbitals brings, so the crystal may be unstable against one.", "The values with spin–orbit coupling rest on a further run, with no atom moved. All the others leave it out.", "The hull is built from a list of measured and predicted phases of these elements, in the same method. Most of those were relaxed by a learned potential and then loosely by DFT, which in a few left the potential's cell as it was.", "In our tests the cohesive energies of 22 transition metals missed by 0.4 eV per atom on average, and a compound carries its elements' errors in proportion.", "A label such as Y1 counts that element's sites, in the structure's order.", "Our list of phases has no other structure of this formula, so none was compared.", "The gap in r²SCAN is typically 20 to 30% too narrow, by our tests.", "With spin–orbit coupling a gap in r²SCAN is usually too narrow, so it needn't be nearer the real one than the gap without."], "structure": {"cell": {"a": 12.251, "b": 5.538, "c": 10.281, "beta": 91.7}, "sites": [["Y", "2a", 0, 0, 0], ["Y", "4i", 0.2917, 0, 0.0964], ["Y", "4i", 0.3972, 0, 0.7844], ["Te", "4i", 0.0819, 0, 0.6818], ["Br", "2d", 0, 0.5, 0.5], ["Br", "4i", 0.1781, 0, 0.3549], ["O", "4i", 0.226, 0, 0.7345], ["O", "8j", 0.0487, 0.2451, 0.8051], ["O", "8j", 0.1458, 0.2515, 0.0548]], "relaxed_in": "r²SCAN", "before_relaxation": {"source": "a guess, made by putting other elements into another crystal's structure, and relaxing or resizing it with learned potentials", "space_group": "C2/m", "cell": {"a": 12.247, "b": 5.543, "c": 10.325, "beta": 90.62}, "sites": [["Y", "2a", 0, 0, 0], ["Y", "4i", 0.2898, 0, 0.0967], ["Y", "4i", 0.4009, 0, 0.7857], ["Te", "4i", 0.0867, 0, 0.6813], ["Br", "2d", 0, 0.5, 0.5], ["Br", "4i", 0.1726, 0, 0.352], ["O", "4i", 0.2306, 0, 0.7348], ["O", "8j", 0.0515, 0.2448, 0.8056], ["O", "8j", 0.1451, 0.252, 0.0544]]}}, "values": {"formation_energy_eV_per_atom": -2.822, "energy_above_hull_meV_per_atom": 0, "cohesive_energy_eV_per_atom": 5.7, "band_gap_eV": 3.83, "gap_is_direct": false, "least_direct_gap_eV": 3.89, "density_g_per_cm3": 5.24, "volume_Å3_per_atom": 17.43, "magnetic_order": "none", "formation_energy_with_spin_orbit_eV_per_atom": -2.816, "band_gap_with_spin_orbit_eV": 3.72, "least_direct_gap_with_spin_orbit_eV": 3.82, "dimensions_of_bonding": 3, "is_polar": false, "nearest_neighbours_Å": {"Te–O": 1.83, "Y–O": 2.14, "Y–Br": 3.04}, "neighbours": {"Y1": "8 O (4 at 2.32 and 4 at 2.51 Å) [YO₈ cube]", "Y2": "6 O (2 at 2.23, 2 at 2.30 and 2 at 2.59 Å) and 1 Br at 3.04 Å [2 more O at 3.28 Å]", "Y3": "5 O (1 at 2.14, 2 at 2.23 and 2 at 2.34 Å) and 3 Br (1 at 3.22 and 2 at 3.24 Å) [YO₅Br₃ square antiprism]", "Te": "3 O (1 at 1.83 and 2 at 1.91 Å) and 1 Br at 3.20 Å [TeO₃ trigonal pyramid]", "Br1": "2 Y at 3.22 Å (180° apart)", "Br2": "3 Y (1 at 3.04 and 2 at 3.24 Å) and 1 Te at 3.20 Å", "O1": "1 Te at 1.83 Å and 1 Y at 2.14 Å", "O2": "1 Te at 1.91 Å and 3 Y (1 at 2.34, 1 at 2.51 and 1 at 2.59 Å)", "O3": "4 Y (2 at 2.23, 1 at 2.30 and 1 at 2.32 Å)"}, "shortest_distances_of_other_pairs_Å": {"Y–Y": 3.49}, "lowest_mixture_of_other_formulas": [{"formula": "Y(TeO3)Br", "space_group": "Pnma", "share_of_atoms": 0.45, "formation_energy_eV_per_atom": -2.244, "structure_is_by_analogy": true}, {"formula": "Y6TeO12", "space_group": "R-3", "share_of_atoms": 0.317, "formation_energy_eV_per_atom": -3.401, "structure_is_from": "the Materials Project"}, {"formula": "YOBr", "space_group": "P4/nmm", "share_of_atoms": 0.225, "formation_energy_eV_per_atom": -3.231, "structure_is_from": "the Materials Project"}, {"formula": "Te", "share_of_atoms": 0.008}], "energy_above_that_mixture_meV_per_atom": -8}, "notes_on_the_results": {"notes": ["Through its 8 O, Y1 shares edges with 10 Y and 2 Te. Through its 1 Br and 6 O, Y2 shares edges with 9 Y, and corners with 3 Te. Through its 3 Br and 5 O, Y3 shares edges with 6 Y and 2 Te, and corners with 3 Y and 1 Te. Through its 1 Br and 3 O, Te shares edges with 3 Y, and corners with 4 Y.", "The formation energy is relative to hcp Y (ferromagnetic in r²SCAN, unlike the real metal; the moments lower that metal by about 40 meV per Y atom), trigonal Te, solid Br₂ and O₂ molecules.", "The relaxed crystal is itself among the listed phases, one built by analogy with a form of Nd₅Te₂Cl₃O₁₀.", "No moments survive from a start with parallel spins.", "The band gap is indirect, from Γ to a point near k = (0.07, 0.51, 0.49). The least direct gap lies at a point near k = (0.06, 0.51, 0.46). Here k is in the reciprocal axes of the conventional cell."]}, "run_times": {"relaxation_and_ground_state": ["The learned potential PET-MAD, first guess at the structure, which DFT may not use (20 atoms): 12 s on 4 vCPUs (AMD EPYC).", "r²SCAN single point, 2 runs (20 atoms): 13 s (16 k-points) and 14 s (30 k-points, spin-polarised) on 4 vCPUs.", "r²SCAN single point (20 atoms, 108 k-points): 8 s on 16 vCPUs (Intel Xeon).", "r²SCAN relaxation (20 atoms, 30 k-points, 8 steps): 15 s on 16 vCPUs (Intel Xeon).", "r²SCAN single point with band energies, 3 runs (20 atoms, 30 k-points): from 5 s (bands at 39 k-points) to 19 s (bands at 63 k-points) on 16 vCPUs, summing to 29 s.", "r²SCAN+SOC single point with band energies, 2 runs (20 atoms, 16 k-points): 27 s (bands at 12 k-points) and 30 s (with a search for the band edges over many further k-points) on 16 vCPUs (Intel Xeon).", "Together these used 32 vCPU-minutes."]}}